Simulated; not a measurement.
{"formula": "Ti6WAl3", "space_group": "P2_1/m", "property": "orbital make-up of the electronic states", "method": {"name": "r²SCAN, with Löwdin's projections of the states", "program": "our DFT code", "known_error": "In our tests on 61 crystals, our DFT code and VASP agreed within 0.05 eV on a centre and 1 point on a share nine times in ten, but another choice of orbitals often changes a share by 10 to 60% of itself, and typically moves a centre by 0.1 eV, or by 0.3 for an early metal's d and 0.7 for a metal's p."}, "notes": ["Our DFT code projects the states on free atoms' orbitals, made orthogonal by Löwdin's method, and our own script averages over energy, so counts and shares are approximate.", "A shell's centre is the mean energy of the middle 80% of its filled states, over all its element's atoms, and its marks are the means around their 10% and 90% points. Its count includes its share of the bonds, so a formally empty shell has one too.", "Energies are from the Fermi level, and states are counted down to −17 eV. A shell may have gaps between its marks, so its centre is a mean and needn't be a level. Weight in a distant band can pull a mark far out, and the centre too.", "Densities of states are of both spins, and are converged to about 5%, except beside narrow peaks and in dips. Those at the Fermi level are averaged over about 0.1 eV, so beside a steep edge they take in its tail.", "The rest of the states lies in shells that aren't named, such as most elements' outer s, or in no orbital, as between the atoms. Most metals' empty p shells aren't projected on, so their neighbours' counts and shares take in part of that weight.", "These states are calculated without spin–orbit coupling, which would split W 5d.", "The remaining notes are on the crystal's structure and ground state.", "r²SCAN can give a metal moments that are too large, or that the real one lacks, and can choose the wrong order."], "caution": "The crystal's structure or ground state is in some doubt; see the notes after the results.", "structure": {"cell": {"a": 7.69, "b": 4.601, "c": 9.794, "beta": 108.83}, "sites": [["Ti", "2e", 0.0425, 0.25, 0.4116], ["Ti", "2e", 0.261, 0.25, 0.0103], ["Ti", "2e", 0.3477, 0.25, 0.3132], ["Ti", "2e", 0.429, 0.25, 0.6138], ["Ti", "2e", 0.6418, 0.25, 0.2012], ["Ti", "2e", 0.8432, 0.25, 0.8158], ["W", "2e", 0.5481, 0.25, 0.8997], ["Al", "2e", 0.1433, 0.25, 0.7173], ["Al", "2e", 0.7346, 0.25, 0.5191], ["Al", "2e", 0.9477, 0.25, 0.1115]], "relaxed_in": "r²SCAN", "starting_structure": "a calculated one from the Alexandria database"}, "values": {"filled_shells": {"Ti 3d": {"electrons_per_atom": 2.9, "centre_eV": -1.44, "lower_mark_eV": -3.5, "upper_mark_eV": -0.3}, "W 5d": {"electrons_per_atom": 5.2, "centre_eV": -1.78, "lower_mark_eV": -3.3, "upper_mark_eV": -0.7}, "Al 3p": {"electrons_per_atom": 2.5, "centre_eV": -2.6, "lower_mark_eV": -5.6, "upper_mark_eV": -0.8}}, "states_at_the_fermi_level_per_eV_per_atom": 0.62, "mean_states_per_eV_per_atom_in_ranges_from_the_fermi_level": {"−1.5 to 0 eV": 1.05, "−0.3 to 0 eV": 0.63, "0 to 0.3 eV": 0.75, "0 to 1.5 eV": 0.97}, "shares_at_the_fermi_level_percent": {"Ti 3d": 80, "Al 3p": 8, "W 5d": 5, "the rest": 7}, "states_at_the_fermi_level_per_eV_per_atom_of_its_element": {"Ti 3d": 0.83, "W 5d": 0.3, "Al 3p": 0.16}}, "ground_state": {"method": "r²SCAN", "program": "our DFT code", "energy_above_hull_meV_per_atom": 28, "magnetic_order": "antiferromagnetic"}, "notes_on_the_results": {"notes": ["Within 1.5 eV of the Fermi level the density of states, per eV and atom and averaged over about 0.1 eV, is highest (1.42) at +1.45 eV. Within 1.5 eV of the Fermi level it is lowest (0.58) at −0.10 eV.", "The remaining notes are on the crystal's structure and ground state.", "Against the structure on which the magnetic orders were first compared, the lowest one's relaxation strains the crystal by up to 1.3% and shifts atoms by up to 0.12 Å."]}, "run_times": {"this_property": ["Our DFT code, r²SCAN single point with density of states (40 atoms, 120 k-points, 504-point k-mesh for the density of states, spin-polarised): 6.6 min on 16 vCPUs (AMD EPYC)."]}}